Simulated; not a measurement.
{"film": "amorphous Ga–Zn oxide (Ga:Zn = 1:2)", "defect": "one H in an oxygen vacancy", "series": "Single H atoms in oxygen vacancies in amorphous Ga–Zn oxide (Ga:Zn = 1:2), from site to site", "method": "Plane-wave PAW DFT in our DFT code, at the one k-point (¼, ¼, ¼) and at the film's own fixed lattice. r²SCAN found the structures, with the middle of a smooth cutoff at 330 eV in the searches and then at 540 eV. HSE06, DD-PBE0 and HISS are single points at those structures, at 510 eV. DD-PBE0 has 1/ε∞ = 0.302 of exact exchange, by the film's calculated ε∞, and HISS is a double range-separated hybrid. An even number of electrons was relaxed without spin, and then tested for a lower magnetic state in r²SCAN, but in the hybrids only at saddles with a narrow gap. \"HSE06, relaxed\" is no single point, but has each structure converged again in HSE06. At each charge DFT relaxed starting structures about the site, and for a full shell that stayed there a learned potential proposed more. The lowest form at the site was taken, which needn't be the lowest in the cell. Where hops were searched, it then settled, step by step, into any lower minimum that it reaches with its electrons kept, either over less than 0.2 eV or, if that minimum is no hop away, by a way no higher than its lowest hop. Values are for the settled form unless they say otherwise. Only forms with the H on metal were searched, and a hydroxyl beside trapped electrons may lie lower. Further electrons count as the defect's if a metal within 4.2 Å of the H has a good share of them, so their trap may be a new bond beside it. Some starts at −1 moved metals or an O by 1 to 3 Å to make room for one, and how fast such a form arises is unknown. The learned potential followed up only the first round of those starts, and only where that gave a new or lower form. A formation energy has the Fermi level at the conduction edge, counts O from ½O₂ and H from ½H₂ at rest, and has Kumagai and Oba's correction for a charge's images. A level (q/q′) is the Fermi level at which those charges tie. Levels are counted from the same method's conduction edge in the perfect cell, with its atoms at rest, so a negative one is in the gap and a positive one in the band. That edge is at Γ, from a 2×2×2 mesh. Electrons that spread over more than a quarter of the atoms are the band's, and give no value. Atoms' shares and charges, lengths and harmonic wavenumbers are r²SCAN's. A free energy adds the ideal gas and three modes for each atom that comes or goes, and no other change in the film's vibrations or edges. To see whether the glass itself had relaxed, each full shell's form was undone, with any missing O put back in the best of up to 25 holes. A form one hop away wasn't, and may include such a gain. It's the end of one of the lowest few hops, and others may end lower. In, Ga and Zn count as bonded to O within 2.65, 2.35 and 2.5 Å, and to H within 2.45, 2.2 and 2.25. A bond to O is broken or made if it passes that by 0.15 Å on both sides. Coordinates are in Å from the O, the vacant site, the H or the middle of two H.", "film's_making": "The film is modelled by 7 cubic, periodic and stoichiometric cells of 156 atoms, with no surface and no hydrogen of their own. A learned potential cooled each from a melt, at 30 K/ps from 1,900 to 700 K, at no pressure. Most compositions were cooled more slowly, but those like this one then tend to crystallise. 1 more of this film's cells was dropped for beginning to crystallise. r²SCAN relaxed the cells to zero pressure, though a cube keeps a shear stress of about 1 GPa, and aged them: it put a vacancy (neutral, and +2) or a proton at each O, or a hydride beside each metal atom, relaxed, undid that and relaxed again, and kept any form that was over 0.04 eV lower with no O–O or metal–metal bond. A wider search can still find lower ones. A sputtered or ALD film isn't made so, and its structure may differ.", "known_errors": "At 34 sites r²SCAN's search was repeated with twice the effort and another seed. Of their 60 forms, 49 kept their energy within 0.05 eV. Seven came out lower, by up to 0.4 eV (about 30% of r²SCAN's gap), and four higher, by up to 0.75. Forms in five compositions were relaxed again in cells eight times as large, in r²SCAN at the lower cutoff and with no new search. Some bare vacancies then gave their electrons to the band, and fell by 0.4 to 1.5 eV (30% of r²SCAN's gap or more), so the small cell can hold forms that a film wouldn't. They were all three neutral ones whose filled level lay within 0.3 eV of the conduction edge, three of 13 from there to 0.7, and seven of nine at +1 within 0.6, but none of 13 deeper forms. With electrons kept at the defect, 39 levels moved by 0.05 eV (root mean square; 4% of that gap), and 81 formation energies by 0.06, but 20 others, in which more than five atoms move over 0.5 Å, by 0.18 (15%). At the same structures, 16 r²SCAN levels differed in VASP by 0.04 eV, and 40 formation energies by 0.07 (root mean squares; 3 and 5% of the gap). From each method's conduction edge, 29 levels lay on average 0.57 eV higher in r²SCAN than in the RPA with G₀W₀'s edge, and 0.40 higher in HSE06 (19 and 14% of G₀W₀'s gap). DD-PBE0's and HISS's differed from the RPA's by 2 and 5% of it (root mean squares), though their gaps are 17% wider. Those tests were made before starts that rearrange the film were added at −1. With about twice the starts, that form's energy then stayed within 0.05 eV at 11 of 16 sites, fell at two, by up to 0.7 eV (about half of r²SCAN's gap), and rose at three, by up to 0.5. In cells eight times as large, 20 forms with two electrons trapped beside one H were relaxed again too. Five of the nine whose filled level lay over r²SCAN's conduction edge or within 0.3 eV of it gave them to the band, but none of 11 deeper ones. With their electrons kept, their levels moved by 0.05 eV (root mean square; 3% of r²SCAN's gap). ", "lab_check": "We found no measured thermodynamic level or formation energy of this defect in an amorphous film, so those and their trends with composition are unchecked. In crystalline ZnO, r²SCAN makes H on an O site a shallow donor, as is observed. Five of hydrogen's harmonic wavenumbers in crystalline ZnO and In₂O₃ were 5.3% from measured ones in r²SCAN (root mean square, with the stretches' anharmonicity taken out), which just misses our bar of 5%. This defect's two were 8% low and 5% high. HSE06's gap of amorphous InGaZnO₄ is 21% under measured ones, and DD-PBE0's and HISS's are 8 to 9% over.", "cell": {"atoms": "Ga24 Zn48 O84", "side_Å": 12.61, "film's_density_g/cm³": 5.14}, "site": "cell 3, site 96 (GaZn3), an O that was chosen at random, apart from its cell's others", "that_O_in_the_perfect_film": {"its_metals_(and_how_many_O_each_has)": "Ga at 1.88 Å (4 O), Zn at 1.95 Å (4 O), Zn at 2.00 Å (4 O), Zn at 2.13 Å (5 O)", "Bader_charge_e": -1.31, "electron's_potential_energy_over_the_mean_at_O_eV": 0.03, "atoms_within_3.5_Å_xyz": "O 0.00 0.00 0.00; Ga 0.18 -0.67 -1.75; Zn -0.37 -1.33 1.38; Zn 0.07 1.88 0.68; Zn -2.07 0.26 -0.44; O -1.56 -0.40 -2.21; O -1.69 2.27 -0.05; O -2.39 -1.61 0.87; O 1.51 0.08 -2.72; O -0.12 -3.08 0.64; O 1.13 -2.32 -1.86; O 0.16 -0.82 3.10; O 1.73 2.79 0.27"}, "cell's_gap_eV": {"r²SCAN": 1.33, "HSE06": 2.56, "DD-PBE0": 3.78, "HISS": 3.45, "HSE06, relaxed": 2.59}, "calculated_static_permittivity_in_the_correction": 10.6, "charges": [{"charge": "+1", "starting_structures": "28", "hydrogen_is": "H on metal", "hydrogen": [{"nearest_O_Å": 2.939, "its_metals": "Zn at 1.68 Å (3 O), Zn at 1.72 Å (3 O)", "Bader_charge_e": -0.44}], "from_the_chosen_site_Å": 1.06, "film's_change": {"furthest_move": "O by 1.97 Å", "move_over_0.5_Å": "6 O, 1 Ga and 9 Zn", "bonds_broken": "10 Zn–O", "bonds_made": "2 Ga–O and 7 Zn–O"}, "atoms_within_3.5_Å_xyz": "H 0.00 0.00 0.00; Zn -0.88 -0.85 1.16; Zn 1.19 -0.45 -1.15; O -0.71 -2.74 0.78; O 2.44 1.08 -1.23; O 0.15 -0.76 -2.84; O -0.72 -0.18 2.93; Zn -1.15 2.77 0.91; O 0.66 3.10 0.38; O 2.18 -2.19 -0.90; O -2.93 -1.09 0.84; Zn 2.36 2.19 0.43; Zn -3.21 0.52 -0.24; Zn 0.68 -3.25 -0.37; Ga -1.77 -0.84 -2.81; O -1.72 -2.38 -1.84", "H's_wavenumbers_cm⁻¹": [1522, 845, 513], "formation_energy_eV": {"r²SCAN": 3.29, "HSE06": 3.49, "DD-PBE0": 4.04, "HISS": 4.07, "HSE06, relaxed": 3.49}, "of_which_the_images'_correction_in_r²SCAN_eV": 0.15, "to_add_for_a_free_energy_eV": {"note": "Those two gases can't be in equilibrium together. In H₂, water sets a far lower potential for O, which wasn't calculated."}}, {"charge": "0", "starting_structures": "10, of which 6 gave electrons to the conduction band", "hydrogen_is": "H on metal", "hydrogen": [{"nearest_O_Å": 2.871, "its_metals": "Zn at 1.66 Å (3 O), Zn at 1.71 Å (3 O)", "Bader_charge_e": -0.44}], "trapped_electrons": {"of_the_highest_filled_level": "Ga with 3 O has 26% (and gains 0.52 e), Zn with 4 O has 12% (and gains 0.15 e)", "closest_of_those_metals": "Ga–Zn at 2.74 Å, against 3.60 in the perfect film"}, "from_the_chosen_site_Å": 0.47, "film's_change": {"furthest_move": "Ga by 1.53 Å", "move_over_0.5_Å": "1 Ga, 4 O and 1 Zn", "bonds_broken": "1 Ga–O and 5 Zn–O", "bonds_made": "1 Ga–O and 3 Zn–O"}, "trapped_electrons'_Kohn–Sham_level_eV": {"r²SCAN": -0.77, "HSE06": -1.56, "DD-PBE0": -2.67, "HISS": -2.22, "HSE06, relaxed": -1.49}, "formation_energy_eV": {"r²SCAN": 4.32, "HSE06": 4.32, "DD-PBE0": 4.42, "HISS": 4.62, "HSE06, relaxed": 4.31}}, {"charge": "−1", "starting_structures": "107, of which 42 gave electrons to the conduction band, 8 trapped their charge elsewhere in the film and 3 went to another place or bonding", "hydrogen_is": "H on metal", "hydrogen": [{"nearest_O_Å": 2.833, "its_metals": "Zn at 1.67 Å (3 O), Zn at 1.70 Å (3 O)", "Bader_charge_e": -0.44}], "trapped_electrons": {"of_the_highest_filled_level": "Ga with 3 O has 22% (and gains 0.81 e), Zn with 4 O has 15% (and gains 0.32 e)", "closest_of_those_metals": "Ga–Zn at 2.45 Å, against 3.60 in the perfect film"}, "from_the_chosen_site_Å": 0.57, "film's_change": {"furthest_move": "Ga by 1.57 Å", "move_over_0.5_Å": "1 Ga, 4 O and 3 Zn", "bonds_broken": "1 Ga–O and 5 Zn–O", "bonds_made": "1 Ga–O and 3 Zn–O"}, "atoms_within_3.5_Å_xyz": "H 0.00 0.00 0.00; Zn -0.51 -1.29 0.92; Zn -0.46 1.59 0.39; O 1.17 2.58 -0.09; Zn -2.78 0.03 -0.66; O -0.07 -0.92 2.74; O -2.22 1.93 -0.27; O -2.52 -1.49 0.58; Zn 1.89 -1.00 -2.19; O -0.25 -3.11 0.30; O 0.20 -0.85 -3.10; Zn 2.84 1.55 0.03; O -0.12 2.38 2.24; O 2.92 0.54 -1.68; Ga -1.42 -1.69 -2.66", "H's_wavenumbers_cm⁻¹": [1531, 982, 514], "trapped_electrons'_Kohn–Sham_level_eV": {"r²SCAN": -0.47, "HSE06": -1.2, "DD-PBE0": -2.27, "HISS": -1.75, "HSE06, relaxed": -1.22}, "formation_energy_eV": {"r²SCAN": 4.09, "HSE06": 3.74, "DD-PBE0": 3.33, "HISS": 3.7, "HSE06, relaxed": 3.73}, "of_which_the_images'_correction_in_r²SCAN_eV": 0.1, "to_add_for_a_free_energy_eV": {"note": "Those two gases can't be in equilibrium together. In H₂, water sets a far lower potential for O, which wasn't calculated."}}], "level_(+1/−1)_from_the_conduction_edge_eV": {"r²SCAN": 0.4, "HSE06": 0.13, "DD-PBE0": -0.35, "HISS": -0.19, "HSE06, relaxed": 0.12}, "stable_charge_at_the_conduction_edge,_before_any_hop": {"r²SCAN": "+1", "HSE06": "+1", "DD-PBE0": "−1", "HISS": "−1", "HSE06, relaxed": "+1"}, "those_methods_agree_on_it": false, "formation_energy_of_this_site's_vacancy_with_no_H,_before_any_settling_elsewhere,_by_charge_eV": {"+2": {"r²SCAN": 4.25, "HSE06": 4.75, "DD-PBE0": 5.84, "HISS": 5.79, "HSE06, relaxed": 4.78}, "0": {"r²SCAN": 3.88, "HSE06": 3.84, "DD-PBE0": 3.92, "HISS": 4.12, "HSE06, relaxed": 3.83}}, "energy_of_filling_it_from_H₂,_for_each_H,_with_electrons_at_the_conduction_edge_eV": {"from charge 0 to +1": {"r²SCAN": -0.6, "HSE06": -0.35, "DD-PBE0": 0.12, "HISS": -0.05, "HSE06, relaxed": -0.34}, "from charge +2 to +1": {"r²SCAN": -0.97, "HSE06": -1.26, "DD-PBE0": -1.8, "HISS": -1.72, "HSE06, relaxed": -1.29}}, "notes": ["At charge +1, the film doesn't go back once the defect is undone, but in r²SCAN stays 0.34 eV over where it began.", "At charge 0, the program warns of unconfirmed_state in r²SCAN, HSE06, DD-PBE0, HISS and relaxed HSE06.", "At charge −1, the film doesn't go back once the defect is undone, but in r²SCAN stays 0.24 eV over where it began."], "note_on_the_runs": "A run of rough relaxations has up to four, with the time of all and the steps of the longest.", "run_times": ["rough r²SCAN relaxations of a search, in our DFT code, 73 runs (156 atoms): 56 to 1,734 s each on 4 vCPUs (AMD EPYC, AMD EPYC 9755, Intel Xeon).", "relaxations with a learned potential, and not DFT, 2 runs (156 atoms): 7 to 8 s each on one shared H100.", "r²SCAN relaxation and single point, in our DFT code, 7 runs (156 atoms): 126 to 499 s each on 8 vCPUs (AMD EPYC, AMD EPYC 9755, Intel Xeon).", "single points in HSE06, DD-PBE0, HISS, with the search for lower states, in our DFT code, 5 runs (156 atoms): 37 to 170 s each on one H100.", "HSE06 relaxation and single point, in our DFT code, 5 runs (156 atoms): 22 to 69 s each on one H100.", "r²SCAN force constants by finite differences, in our DFT code, 3 runs (156 atoms): 254 to 489 s each on 8 vCPUs (AMD EPYC 9755, Intel Xeon).", "the molecule O₂ in each method, in our DFT code (2 atoms): 43 s on one H200.", "the molecule H₂ in each method, in our DFT code (2 atoms): 42 s on one H200.", "single points in r²SCAN, HSE06, DD-PBE0, HISS, with the search for lower states, in our DFT code (156 atoms): 112 s on one H100.", "single points in HSE06, with the search for lower states, in our DFT code (156 atoms): 38 s on one H100."]}